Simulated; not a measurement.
{"material": "amorphous Er₂Mg₂O₅ on GaN", "family": "amorphous insulators on GaN and silicon carbide", "design": {"channel": "GaN", "host": "Mg", "guest": "Er", "share": 0.5, "nitrogen": 0}, "what": "one periodic stack of amorphous Er₂Mg₂O₅ and GaN(0001), with two interfaces", "formula": "Er26Ga120Mg26H18N120O74", "method": "Quenched from the melt with the learned potential PET-MAD, and partly relaxed in r²SCAN (our DFT code) with the channel's inner planes held. The barriers use this stack's line-up, HSE06 edges for the channel, and dielectric-dependent PBE0 edges for the vibrating glass. The channel is two mirrored halves, whose backs are capped with hydrogen and face each other across a gap.", "check_against_measurements": {"summary": "Barriers for holes were compared with 18 photoemission values from three groups, mostly of simple oxides on GaN. A change of insulator within one group's values was 0.63 eV off, against 1.03 eV for predicting no change, but among the metal oxides alone it was hardly better than predicting no change. Barriers for electrons failed the same check (1.6 eV off, no better than no change), and oxynitrides, the interface's own dipole and the other properties are unchecked.", "properties": {"barrier for holes": {"bar": "missed, with an error in a change of 0.63 eV, where 0.5 was allowed and predicting no change gives 1.03", "least_change_taken_as_resolved": "0.65 eV"}}, "failed": {"barrier for electrons": "an error in a change of 1.63 eV, against a bar of 0.50 and 1.60 for predicting no change"}}, "known_limit": "Against 12 measured cases on GaN and SiC, ten of this method's conduction edges were within about 0.8 eV, as often high as low. MgO's was about 3 eV too low, and that of an oxide of Al and Ti 1.5 eV too high. So a change in the barrier for electrons between insulators was no better than predicting none. Where our DFT code holds a lanthanide's 4f shell in the core, it uses pslibrary's PAW files with an added f projector. That projector was set by agreement with VASP, so a repeat in VASP isn't wholly independent.", "caveats": ["The learned potential treated Er as Y. DFT has Er with its 4f shell in the core, so the edges leave out any 4f levels.", "By our own rule, a cell is partly crystallised if its cations' strongest Bragg peak is over half a perfect crystal's. Glassy ones have 0.15 to 0.4 of it, and some lie between.", "The hybrid's gaps of these glasses can miss those of real films by about 2 eV either way. Silica's is 9.9 eV against a measured 8.9 (Afanas'ev and Stesmans, 2000), and MgO's barriers on GaN are 2.3 eV for holes and 0.1 for electrons, against a measured 1.2 and 2.8 (Supardan and colleagues, 2019)."], "against_photoemission": "This very pair wasn't compared. In the check's MgO on GaN, the insulator's conduction edge over the channel's valence edge is 2.91 eV below one group's measured value, and the barrier for holes is 1.12 eV above one group's measured value. This design may miss by another amount.", "quench_ps": 13.8, "partly_crystallised": false, "strongest_bragg_peak_of_the_cations": 0.198, "barriers_ev": {"electrons": 0.677, "holes": 1.859}, "r2scan_gap_at_one_k_point_ev": 2.231, "largest_force_left_ev_angstrom": 0.092, "structure_from_learned_potential": {"lattice_angstrom": [[9.567, 5.524, 0.0], [-9.567, 5.524, 0.0], [0.0, 0.0, 46.871]], "sites_fractional": [["Ga", 0.0055, 0.5025, 0.5995], ["Ga", 0.1708, 0.833, 0.6001], ["Ga", 0.002, 0.9989, 0.5964], ["Ga", 0.1665, 0.3276, 0.5968], ["Ga", 0.3358, 0.6688, 0.5971], ["Ga", 0.3352, 0.168, 0.5997], ["Ga", 0.5025, 0.5007, 0.5976], ["Ga", 0.6703, 0.8348, 0.5991], ["Ga", 0.505, 0.0074, 0.5987], ["Ga", 0.6705, 0.3386, 0.6], ["Ga", 0.8365, 0.6709, 0.5986], ["Ga", 0.8302, 0.1653, 0.5997], ["N", 0.1691, 0.6676, 0.5845], ["N", 0.3349, 0.0003, 0.5856], ["N", 0.1698, 0.1651, 0.5837], ["N", 0.3338, 0.4988, 0.5846], ["N", 0.5042, 0.8383, 0.5852], ["N", 0.5022, 0.3334, 0.5853], ["N", 0.6691, 0.6684, 0.5848], ["N", 0.8341, 0.0019, 0.5848], ["N", 0.6691, 0.1726, 0.5849], ["N", 0.8378, 0.5032, 0.5858], ["N", 0.0045, 0.8318, 0.5846], ["N", 0.0, 0.3326, 0.5856], ["Ga", 0.1665, 0.6669, 0.5432], ["Ga", 0.3331, 0.9997, 0.5438], ["Ga", 0.1675, 0.1664, 0.5427], ["Ga", 0.3333, 0.4998, 0.543], ["Ga", 0.501, 0.8346, 0.5435], ["Ga", 0.5003, 0.3327, 0.5436], ["Ga", 0.6673, 0.6673, 0.5432], ["Ga", 0.8331, 0.0005, 0.5433], ["Ga", 0.6671, 0.1676, 0.5435], ["Ga", 0.8339, 0.5001, 0.5439], ["Ga", 0.001, 0.8327, 0.5432], ["Ga", 0.9995, 0.3333, 0.5436], ["N", 0.0, 0.5, 0.5295], ["N", 0.1667, 0.8333, 0.5295], ["N", 0.0, 0.0, 0.5295], ["N", 0.1667, 0.3333, 0.5295], ["N", 0.3333, 0.6667, 0.5295], ["N", 0.3333, 0.1667, 0.5295], ["N", 0.5, 0.5, 0.5295], ["N", 0.6667, 0.8333, 0.5295], ["N", 0.5, 0.0, 0.5295], ["N", 0.6667, 0.3333, 0.5295], ["N", 0.8333, 0.6667, 0.5295], ["N", 0.8333, 0.1667, 0.5295], ["Ga", 0.0, 0.5, 0.4878], ["Ga", 0.1667, 0.8333, 0.4878], ["Ga", 0.0, 0.0, 0.4878], ["Ga", 0.1667, 0.3333, 0.4878], ["Ga", 0.3333, 0.6667, 0.4878], ["Ga", 0.3333, 0.1667, 0.4878], ["Ga", 0.5, 0.5, 0.4878], ["Ga", 0.6667, 0.8333, 0.4878], ["Ga", 0.5, 0.0, 0.4878], ["Ga", 0.6667, 0.3333, 0.4878], ["Ga", 0.8333, 0.6667, 0.4878], ["Ga", 0.8333, 0.1667, 0.4878], ["N", 0.1667, 0.6667, 0.4741], ["N", 0.3333, 1.0, 0.4741], ["N", 0.1667, 0.1667, 0.4741], ["N", 0.3333, 0.5, 0.4741], ["N", 0.5, 0.8333, 0.4741], ["N", 0.5, 0.3333, 0.4741], ["N", 0.6667, 0.6667, 0.4741], ["N", 0.8333, 1.0, 0.4741], ["N", 0.6667, 0.1667, 0.4741], ["N", 0.8333, 0.5, 0.4741], ["N", 0.0, 0.8333, 0.4741], ["N", 1.0, 0.3333, 0.4741], ["Ga", 0.1667, 0.6667, 0.4324], ["Ga", 0.3333, 1.0, 0.4324], ["Ga", 0.1667, 0.1667, 0.4324], ["Ga", 0.3333, 0.5, 0.4324], ["Ga", 0.5, 0.8333, 0.4324], ["Ga", 0.5, 0.3333, 0.4324], ["Ga", 0.6667, 0.6667, 0.4324], ["Ga", 0.8333, 1.0, 0.4324], ["Ga", 0.6667, 0.1667, 0.4324], ["Ga", 0.8333, 0.5, 0.4324], ["Ga", 0.0, 0.8333, 0.4324], ["Ga", 1.0, 0.3333, 0.4324], ["N", 0.0, 0.5, 0.4187], ["N", 0.1667, 0.8333, 0.4187], ["N", 0.0, 0.0, 0.4187], ["N", 0.1667, 0.3333, 0.4187], ["N", 0.3333, 0.6667, 0.4187], ["N", 0.3333, 0.1667, 0.4187], ["N", 0.5, 0.5, 0.4187], ["N", 0.6667, 0.8333, 0.4187], ["N", 0.5, 0.0, 0.4187], ["N", 0.6667, 0.3333, 0.4187], ["N", 0.8333, 0.6667, 0.4187], ["N", 0.8333, 0.1667, 0.4187], ["Ga", 0.0, 0.5, 0.377], ["Ga", 0.1667, 0.8333, 0.377], ["Ga", 0.0, 0.0, 0.377], ["Ga", 0.1667, 0.3333, 0.377], ["Ga", 0.3333, 0.6667, 0.377], ["Ga", 0.3333, 0.1667, 0.377], ["Ga", 0.5, 0.5, 0.377], ["Ga", 0.6667, 0.8333, 0.377], ["Ga", 0.5, 0.0, 0.377], ["Ga", 0.6667, 0.3333, 0.377], ["Ga", 0.8333, 0.6667, 0.377], ["Ga", 0.8333, 0.1667, 0.377], ["N", 0.1667, 0.6667, 0.3633], ["N", 0.3333, 1.0, 0.3633], ["N", 0.1667, 0.1667, 0.3633], ["N", 0.3333, 0.5, 0.3633], ["N", 0.5, 0.8333, 0.3633], ["N", 0.5, 0.3333, 0.3633], ["N", 0.6667, 0.6667, 0.3633], ["N", 0.8333, 1.0, 0.3633], ["N", 0.6667, 0.1667, 0.3633], ["N", 0.8333, 0.5, 0.3633], ["N", 0.0, 0.8333, 0.3633], ["N", 1.0, 0.3333, 0.3633], ["H", 0.3333, 1.0, 0.3415], ["H", 0.1667, 0.1667, 0.3415], ["H", 0.3333, 0.5, 0.3415], ["H", 0.5, 0.8333, 0.3415], ["H", 0.6667, 0.6667, 0.3415], ["H", 0.6667, 0.1667, 0.3415], ["H", 0.8333, 0.5, 0.3415], ["H", 0.0, 0.8333, 0.3415], ["H", 1.0, 0.3333, 0.3415], ["Ga", 0.0044, 0.5032, 0.0004], ["Ga", 0.1658, 0.8331, 0.9998], ["Ga", 0.0055, 0.0041, 0.0009], ["Ga", 0.1677, 0.3368, 0.0014], ["Ga", 0.3337, 0.6663, 0.0], ["Ga", 0.3366, 0.178, 0.0007], ["Ga", 0.5084, 0.5063, 0.9997], ["Ga", 0.6746, 0.8376, 0.0006], ["Ga", 0.5041, 0.0076, 0.0015], ["Ga", 0.669, 0.339, 0.9987], ["Ga", 0.8349, 0.6704, 0.9988], ["Ga", 0.8332, 0.1685, 0.0011], ["N", 0.1708, 0.6703, 0.0139], ["N", 0.333, 0.0043, 0.0128], ["N", 0.1691, 0.1714, 0.0148], ["N", 0.3387, 0.5035, 0.0137], ["N", 0.5024, 0.8363, 0.0126], ["N", 0.5052, 0.3395, 0.0141], ["N", 0.6714, 0.671, 0.0142], ["N", 0.8377, 0.004, 0.0145], ["N", 0.6688, 0.1734, 0.0142], ["N", 0.8365, 0.5042, 0.013], ["N", 0.0013, 0.8342, 0.0137], ["N", 0.0005, 0.3356, 0.0144], ["Ga", 0.1672, 0.6671, 0.0555], ["Ga", 0.3328, 0.0005, 0.0551], ["Ga", 0.1669, 0.1671, 0.0559], ["Ga", 0.3345, 0.5004, 0.0553], ["Ga", 0.5004, 0.8334, 0.055], ["Ga", 0.5012, 0.3344, 0.0554], ["Ga", 0.6675, 0.6669, 0.0555], ["Ga", 0.8341, 0.0005, 0.0557], ["Ga", 0.6673, 0.1683, 0.0556], ["Ga", 0.8334, 0.5005, 0.0548], ["Ga", 0.9998, 0.833, 0.0552], ["Ga", 0.0001, 0.3337, 0.0556], ["N", 0.0, 0.5, 0.0691], ["N", 0.1667, 0.8333, 0.0691], ["N", 0.0, 0.0, 0.0691], ["N", 0.1667, 0.3333, 0.0691], ["N", 0.3333, 0.6667, 0.0691], ["N", 0.3333, 0.1667, 0.0691], ["N", 0.5, 0.5, 0.0691], ["N", 0.6667, 0.8333, 0.0691], ["N", 0.5, 0.0, 0.0691], ["N", 0.6667, 0.3333, 0.0691], ["N", 0.8333, 0.6667, 0.0691], ["N", 0.8333, 0.1667, 0.0691], ["Ga", 0.0, 0.5, 0.1108], ["Ga", 0.1667, 0.8333, 0.1108], ["Ga", 0.0, 0.0, 0.1108], ["Ga", 0.1667, 0.3333, 0.1108], ["Ga", 0.3333, 0.6667, 0.1108], ["Ga", 0.3333, 0.1667, 0.1108], ["Ga", 0.5, 0.5, 0.1108], ["Ga", 0.6667, 0.8333, 0.1108], ["Ga", 0.5, 0.0, 0.1108], ["Ga", 0.6667, 0.3333, 0.1108], ["Ga", 0.8333, 0.6667, 0.1108], ["Ga", 0.8333, 0.1667, 0.1108], ["N", 0.1667, 0.6667, 0.1245], ["N", 0.3333, 1.0, 0.1245], ["N", 0.1667, 0.1667, 0.1245], ["N", 0.3333, 0.5, 0.1245], ["N", 0.5, 0.8333, 0.1245], ["N", 0.5, 0.3333, 0.1245], ["N", 0.6667, 0.6667, 0.1245], ["N", 0.8333, 1.0, 0.1245], ["N", 0.6667, 0.1667, 0.1245], ["N", 0.8333, 0.5, 0.1245], ["N", 0.0, 0.8333, 0.1245], ["N", 1.0, 0.3333, 0.1245], ["Ga", 0.1667, 0.6667, 0.1662], ["Ga", 0.3333, 1.0, 0.1662], ["Ga", 0.1667, 0.1667, 0.1662], ["Ga", 0.3333, 0.5, 0.1662], ["Ga", 0.5, 0.8333, 0.1662], ["Ga", 0.5, 0.3333, 0.1662], ["Ga", 0.6667, 0.6667, 0.1662], ["Ga", 0.8333, 1.0, 0.1662], ["Ga", 0.6667, 0.1667, 0.1662], ["Ga", 0.8333, 0.5, 0.1662], ["Ga", 0.0, 0.8333, 0.1662], ["Ga", 1.0, 0.3333, 0.1662], ["N", 0.0, 0.5, 0.1799], ["N", 0.1667, 0.8333, 0.1799], ["N", 0.0, 0.0, 0.1799], ["N", 0.1667, 0.3333, 0.1799], ["N", 0.3333, 0.6667, 0.1799], ["N", 0.3333, 0.1667, 0.1799], ["N", 0.5, 0.5, 0.1799], ["N", 0.6667, 0.8333, 0.1799], ["N", 0.5, 0.0, 0.1799], ["N", 0.6667, 0.3333, 0.1799], ["N", 0.8333, 0.6667, 0.1799], ["N", 0.8333, 0.1667, 0.1799], ["Ga", 0.0, 0.5, 0.2216], ["Ga", 0.1667, 0.8333, 0.2216], ["Ga", 0.0, 0.0, 0.2216], ["Ga", 0.1667, 0.3333, 0.2216], ["Ga", 0.3333, 0.6667, 0.2216], ["Ga", 0.3333, 0.1667, 0.2216], ["Ga", 0.5, 0.5, 0.2216], ["Ga", 0.6667, 0.8333, 0.2216], ["Ga", 0.5, 0.0, 0.2216], ["Ga", 0.6667, 0.3333, 0.2216], ["Ga", 0.8333, 0.6667, 0.2216], ["Ga", 0.8333, 0.1667, 0.2216], ["N", 0.1667, 0.6667, 0.2353], ["N", 0.3333, 1.0, 0.2353], ["N", 0.1667, 0.1667, 0.2353], ["N", 0.3333, 0.5, 0.2353], ["N", 0.5, 0.8333, 0.2353], ["N", 0.5, 0.3333, 0.2353], ["N", 0.6667, 0.6667, 0.2353], ["N", 0.8333, 1.0, 0.2353], ["N", 0.6667, 0.1667, 0.2353], ["N", 0.8333, 0.5, 0.2353], ["N", 0.0, 0.8333, 0.2353], ["N", 1.0, 0.3333, 0.2353], ["H", 0.3333, 1.0, 0.2571], ["H", 0.1667, 0.1667, 0.2571], ["H", 0.3333, 0.5, 0.2571], ["H", 0.5, 0.8333, 0.2571], ["H", 0.6667, 0.6667, 0.2571], ["H", 0.6667, 0.1667, 0.2571], ["H", 0.8333, 0.5, 0.2571], ["H", 0.0, 0.8333, 0.2571], ["H", 1.0, 0.3333, 0.2571], ["O", 0.8364, 0.6779, 0.6388], ["O", 0.6263, 0.0385, 0.7425], ["O", 0.4896, 0.8709, 0.7912], ["O", 0.2263, 0.4905, 0.6832], ["O", 0.344, 0.8551, 0.9145], ["Er", 0.0794, 0.8192, 0.7183], ["O", 0.3392, 0.0226, 0.7981], ["O", 0.6911, 0.8758, 0.7055], ["O", 0.5114, 0.022, 0.9619], ["O", 0.006, 0.1802, 0.9199], ["O", 0.0769, 0.9644, 0.7509], ["Er", 0.4509, 0.529, 0.8815], ["O", 0.0026, 0.9894, 0.6347], ["O", 0.8648, 0.0858, 0.8001], ["Er", 0.4749, 0.8291, 0.7248], ["O", 0.476, 0.6515, 0.7421], ["Mg", 0.5081, 0.8433, 0.651], ["Er", 0.3491, 0.1774, 0.8778], ["Er", 0.6814, 0.1904, 0.9308], ["O", 0.6349, 0.5164, 0.9021], ["Er", 0.003, 0.3254, 0.6608], ["O", 0.1597, 0.005, 0.6898], ["O", 0.6569, 0.1673, 0.8114], ["O", 0.3322, 0.6553, 0.9594], ["O", 0.4674, 0.3708, 0.8503], ["O", 0.1756, 0.1808, 0.8546], ["Mg", 0.8499, 0.5094, 0.9424], ["O", 0.8486, 0.323, 0.7617], ["Er", 0.8133, 0.1078, 0.7154], ["Mg", 0.2937, 0.344, 0.829], ["O", 0.5032, 0.2472, 0.7543], ["O", 0.3162, 0.8982, 0.7396], ["Mg", 0.8615, 0.0183, 0.9428], ["Er", 0.5147, 0.8426, 0.94], ["O", 0.1487, 0.7371, 0.8107], ["Mg", 0.4556, 0.9353, 0.8809], ["Mg", 0.221, 0.6625, 0.6658], ["O", 0.3561, 0.5517, 0.8324], ["O", 0.8547, 0.7383, 0.6967], ["Er", 0.6924, 0.6971, 0.7292], ["O", 0.8176, 0.1774, 0.6389], ["O", 0.4995, 0.5018, 0.6372], ["O", 0.6698, 0.836, 0.6386], ["Mg", 0.4782, 0.0016, 0.8229], ["Mg", 0.9926, 0.3207, 0.943], ["O", 0.6912, 0.8448, 0.9613], ["O", 0.5113, 0.1673, 0.6941], ["O", 0.1735, 0.0422, 0.9097], ["Mg", 0.6741, 0.6737, 0.9352], ["Mg", 0.5135, 0.3627, 0.9352], ["Er", 0.708, 0.879, 0.8783], ["Er", 0.5482, 0.7337, 0.815], ["Er", 0.8365, 0.2242, 0.8406], ["Er", 0.3362, 0.0028, 0.665], ["O", 0.6342, 0.0015, 0.9046], ["Mg", 0.0175, 0.0878, 0.827], ["O", 0.8479, 0.3021, 0.6949], ["O", 0.0263, 0.9279, 0.8114], ["O", 0.5393, 0.8818, 0.8481], ["Er", 0.6858, 0.3365, 0.7828], ["O", 0.1904, 0.2422, 0.7953], ["O", 0.1554, 0.5679, 0.8831], ["Er", 0.3097, 0.4651, 0.7225], ["O", 0.3558, 0.0016, 0.8558], ["O", 0.752, 0.5248, 0.8076], ["O", 0.9791, 0.6508, 0.9118], ["Er", 0.0304, 0.2981, 0.7774], ["O", 0.0136, 0.5047, 0.9613], ["O", 0.6703, 0.3525, 0.9591], ["O", 0.39, 0.8293, 0.684], ["Er", 0.1708, 0.5783, 0.8376], ["Er", 0.995, 0.8393, 0.9312], ["Er", 0.8466, 0.8878, 0.6655], ["O", 0.9862, 0.124, 0.6851], ["O", 0.8252, 0.1617, 0.9619], ["Er", 0.6583, 0.5134, 0.6626], ["O", 0.3408, 0.2025, 0.9615], ["Mg", 0.667, 0.1985, 0.6596], ["O", 0.552, 0.4923, 0.7052], ["O", 0.0264, 0.5165, 0.6393], ["O", 0.1687, 0.3476, 0.9622], ["Mg", 0.33, 0.4905, 0.6488], ["O", 0.7693, 0.7804, 0.7736], ["O", 0.0192, 0.0104, 0.962], ["O", 0.1625, 0.8278, 0.9597], ["O", 0.6521, 0.6895, 0.8507], ["O", 0.831, 0.4104, 0.8565], ["O", 0.1774, 0.8138, 0.6399], ["Mg", 0.9266, 0.9754, 0.7738], ["Mg", 0.301, 0.8458, 0.78], ["Mg", 0.1499, 0.1364, 0.6554], ["O", 0.1407, 0.466, 0.7462], ["Mg", 0.4676, 0.2986, 0.7151], ["O", 0.3219, 0.1553, 0.6387], ["Er", 0.9699, 0.4796, 0.726], ["O", 0.9645, 0.1265, 0.7453], ["O", 0.6753, 0.3551, 0.6398], ["Er", 0.1695, 0.6605, 0.929], ["Mg", 0.4888, 0.0887, 0.7327], ["O", 0.8353, 0.8694, 0.9124], ["O", 0.5174, 0.0196, 0.6388], ["Mg", 0.1938, 0.9278, 0.8271], ["O", 0.2797, 0.2556, 0.7287], ["Er", 0.333, 0.0232, 0.9401], ["Er", 0.2703, 0.1329, 0.7702], ["Mg", 0.6823, 0.0452, 0.7823], ["Mg", 0.9529, 0.4928, 0.8879], ["O", 0.8873, 0.0691, 0.8595], ["Er", 0.6954, 0.5035, 0.855], ["O", 0.1707, 0.3136, 0.6366], ["O", 0.3396, 0.3635, 0.9129], ["Mg", 0.0935, 0.1018, 0.7173], ["O", 0.5204, 0.5192, 0.9603], ["O", 0.0362, 0.3706, 0.8224], ["O", 0.0685, 0.6469, 0.6923], ["O", 0.351, 0.6676, 0.6361], ["O", 0.8312, 0.6688, 0.9591], ["O", 0.4931, 0.1879, 0.9116], ["Er", 0.9244, 0.7151, 0.7904], ["Mg", 0.3444, 0.4885, 0.946], ["Mg", 0.9944, 0.6687, 0.6545], ["Mg", 0.1717, 0.1924, 0.9401], ["Mg", 0.0408, 0.1094, 0.8868], ["O", 0.8709, 0.3625, 0.9175], ["O", 0.9412, 0.6385, 0.7491], ["O", 0.5296, 0.7019, 0.9096]]}, "structure_after_r2scan": {"lattice_angstrom": [[9.567, 5.524, 0.0], [-9.567, 5.524, 0.0], [0.0, 0.0, 46.871]], "sites_fractional": [["Ga", 0.005, 0.5012, 0.6], ["Ga", 0.1704, 0.8319, 0.6002], ["Ga", 0.0015, 0.9977, 0.5967], ["Ga", 0.1654, 0.3257, 0.5971], ["Ga", 0.3347, 0.6666, 0.5972], ["Ga", 0.3349, 0.1662, 0.5997], ["Ga", 0.5014, 0.4992, 0.5974], ["Ga", 0.6708, 0.8337, 0.5991], ["Ga", 0.5035, 0.005, 0.5982], ["Ga", 0.6695, 0.3363, 0.5994], ["Ga", 0.8362, 0.6693, 0.5988], ["Ga", 0.8303, 0.1649, 0.6], ["N", 0.1683, 0.6663, 0.5847], ["N", 0.3341, 0.9989, 0.5854], ["N", 0.1695, 0.164, 0.5839], ["N", 0.3327, 0.497, 0.5847], ["N", 0.5037, 0.836, 0.5853], ["N", 0.5015, 0.3323, 0.5851], ["N", 0.669, 0.667, 0.5849], ["N", 0.8341, 0.0014, 0.5849], ["N", 0.6687, 0.1705, 0.5849], ["N", 0.8377, 0.502, 0.5859], ["N", 0.0039, 0.8305, 0.5848], ["N", 0.9997, 0.3318, 0.5858], ["Ga", 0.1663, 0.6668, 0.5434], ["Ga", 0.3329, 0.9996, 0.5438], ["Ga", 0.1676, 0.1664, 0.5428], ["Ga", 0.3332, 0.4995, 0.5431], ["Ga", 0.501, 0.8342, 0.5435], ["Ga", 0.5, 0.3325, 0.5435], ["Ga", 0.6674, 0.6672, 0.5433], ["Ga", 0.8331, 0.0006, 0.5434], ["Ga", 0.6672, 0.1675, 0.5434], ["Ga", 0.8341, 0.5003, 0.5439], ["Ga", 0.0009, 0.8325, 0.5434], ["Ga", 0.9995, 0.3332, 0.5438], ["N", 0.0, 0.5, 0.5295], ["N", 0.1667, 0.8333, 0.5295], ["N", 0.0, 0.0, 0.5295], ["N", 0.1667, 0.3333, 0.5295], ["N", 0.3333, 0.6667, 0.5295], ["N", 0.3333, 0.1667, 0.5295], ["N", 0.5, 0.5, 0.5295], ["N", 0.6667, 0.8333, 0.5295], ["N", 0.5, 0.0, 0.5295], ["N", 0.6667, 0.3333, 0.5295], ["N", 0.8333, 0.6667, 0.5295], ["N", 0.8333, 0.1667, 0.5295], ["Ga", 0.0, 0.5, 0.4878], ["Ga", 0.1667, 0.8333, 0.4878], ["Ga", 0.0, 0.0, 0.4878], ["Ga", 0.1667, 0.3333, 0.4878], ["Ga", 0.3333, 0.6667, 0.4878], ["Ga", 0.3333, 0.1667, 0.4878], ["Ga", 0.5, 0.5, 0.4878], ["Ga", 0.6667, 0.8333, 0.4878], ["Ga", 0.5, 0.0, 0.4878], ["Ga", 0.6667, 0.3333, 0.4878], ["Ga", 0.8333, 0.6667, 0.4878], ["Ga", 0.8333, 0.1667, 0.4878], ["N", 0.1667, 0.6667, 0.4741], ["N", 0.3333, 1.0, 0.4741], ["N", 0.1667, 0.1667, 0.4741], ["N", 0.3333, 0.5, 0.4741], ["N", 0.5, 0.8333, 0.4741], ["N", 0.5, 0.3333, 0.4741], ["N", 0.6667, 0.6667, 0.4741], ["N", 0.8333, 1.0, 0.4741], ["N", 0.6667, 0.1667, 0.4741], ["N", 0.8333, 0.5, 0.4741], ["N", 0.0, 0.8333, 0.4741], ["N", 1.0, 0.3333, 0.4741], ["Ga", 0.1667, 0.6667, 0.4324], ["Ga", 0.3333, 1.0, 0.4324], ["Ga", 0.1667, 0.1667, 0.4324], ["Ga", 0.3333, 0.5, 0.4324], ["Ga", 0.5, 0.8333, 0.4324], ["Ga", 0.5, 0.3333, 0.4324], ["Ga", 0.6667, 0.6667, 0.4324], ["Ga", 0.8333, 1.0, 0.4324], ["Ga", 0.6667, 0.1667, 0.4324], ["Ga", 0.8333, 0.5, 0.4324], ["Ga", 0.0, 0.8333, 0.4324], ["Ga", 1.0, 0.3333, 0.4324], ["N", 0.0, 0.5, 0.4187], ["N", 0.1667, 0.8333, 0.4187], ["N", 0.0, 0.0, 0.4187], ["N", 0.1667, 0.3333, 0.4187], ["N", 0.3333, 0.6667, 0.4187], ["N", 0.3333, 0.1667, 0.4187], ["N", 0.5, 0.5, 0.4187], ["N", 0.6667, 0.8333, 0.4187], ["N", 0.5, 0.0, 0.4187], ["N", 0.6667, 0.3333, 0.4187], ["N", 0.8333, 0.6667, 0.4187], ["N", 0.8333, 0.1667, 0.4187], ["Ga", 0.0, 0.5, 0.377], ["Ga", 0.1667, 0.8333, 0.377], ["Ga", 0.0, 0.0, 0.377], ["Ga", 0.1667, 0.3333, 0.377], ["Ga", 0.3333, 0.6667, 0.377], ["Ga", 0.3333, 0.1667, 0.377], ["Ga", 0.5, 0.5, 0.377], ["Ga", 0.6667, 0.8333, 0.377], ["Ga", 0.5, 0.0, 0.377], ["Ga", 0.6667, 0.3333, 0.377], ["Ga", 0.8333, 0.6667, 0.377], ["Ga", 0.8333, 0.1667, 0.377], ["N", 0.1667, 0.6667, 0.3633], ["N", 0.3333, 1.0, 0.3633], ["N", 0.1667, 0.1667, 0.3633], ["N", 0.3333, 0.5, 0.3633], ["N", 0.5, 0.8333, 0.3633], ["N", 0.5, 0.3333, 0.3633], ["N", 0.6667, 0.6667, 0.3633], ["N", 0.8333, 1.0, 0.3633], ["N", 0.6667, 0.1667, 0.3633], ["N", 0.8333, 0.5, 0.3633], ["N", 0.0, 0.8333, 0.3633], ["N", 1.0, 0.3333, 0.3633], ["H", 0.3333, 1.0, 0.3415], ["H", 0.1667, 0.1667, 0.3415], ["H", 0.3333, 0.5, 0.3415], ["H", 0.5, 0.8333, 0.3415], ["H", 0.6667, 0.6667, 0.3415], ["H", 0.6667, 0.1667, 0.3415], ["H", 0.8333, 0.5, 0.3415], ["H", 0.0, 0.8333, 0.3415], ["H", 1.0, 0.3333, 0.3415], ["Ga", 0.0, 0.4995, 1.0], ["Ga", 0.1607, 0.8295, 0.9997], ["Ga", 0.0005, 0.0007, 0.0007], ["Ga", 0.1621, 0.3324, 0.0011], ["Ga", 0.3285, 0.6625, 0.9996], ["Ga", 0.3317, 0.1737, 0.0004], ["Ga", 0.5028, 0.502, 0.9996], ["Ga", 0.6698, 0.8343, 0.9999], ["Ga", 0.4991, 0.0036, 0.0012], ["Ga", 0.6633, 0.3348, 0.9989], ["Ga", 0.8297, 0.6671, 0.9989], ["Ga", 0.8282, 0.1649, 0.0008], ["N", 0.1664, 0.667, 0.0136], ["N", 0.3284, 0.0007, 0.0127], ["N", 0.1647, 0.1679, 0.0145], ["N", 0.3335, 0.4999, 0.0134], ["N", 0.4981, 0.8325, 0.0123], ["N", 0.5002, 0.3358, 0.0139], ["N", 0.6663, 0.6678, 0.0138], ["N", 0.8328, 0.0005, 0.0141], ["N", 0.6641, 0.1697, 0.014], ["N", 0.8321, 0.5009, 0.0127], ["N", 0.9969, 0.8312, 0.0136], ["N", 0.9957, 0.3322, 0.0142], ["Ga", 0.1667, 0.6668, 0.0553], ["Ga", 0.3321, 0.0001, 0.055], ["Ga", 0.1664, 0.1668, 0.0557], ["Ga", 0.3338, 0.5, 0.0552], ["Ga", 0.4998, 0.8328, 0.0549], ["Ga", 0.5005, 0.3339, 0.0553], ["Ga", 0.6669, 0.6667, 0.0553], ["Ga", 0.8334, 0.0001, 0.0555], ["Ga", 0.6667, 0.1679, 0.0555], ["Ga", 0.833, 0.5002, 0.0547], ["Ga", 0.9992, 0.8326, 0.0552], ["Ga", 0.9994, 0.3332, 0.0555], ["N", 0.0, 0.5, 0.0691], ["N", 0.1667, 0.8333, 0.0691], ["N", 0.0, 0.0, 0.0691], ["N", 0.1667, 0.3333, 0.0691], ["N", 0.3333, 0.6667, 0.0691], ["N", 0.3333, 0.1667, 0.0691], ["N", 0.5, 0.5, 0.0691], ["N", 0.6667, 0.8333, 0.0691], ["N", 0.5, 0.0, 0.0691], ["N", 0.6667, 0.3333, 0.0691], ["N", 0.8333, 0.6667, 0.0691], ["N", 0.8333, 0.1667, 0.0691], ["Ga", 0.0, 0.5, 0.1108], ["Ga", 0.1667, 0.8333, 0.1108], ["Ga", 0.0, 0.0, 0.1108], ["Ga", 0.1667, 0.3333, 0.1108], ["Ga", 0.3333, 0.6667, 0.1108], ["Ga", 0.3333, 0.1667, 0.1108], ["Ga", 0.5, 0.5, 0.1108], ["Ga", 0.6667, 0.8333, 0.1108], ["Ga", 0.5, 0.0, 0.1108], ["Ga", 0.6667, 0.3333, 0.1108], ["Ga", 0.8333, 0.6667, 0.1108], ["Ga", 0.8333, 0.1667, 0.1108], ["N", 0.1667, 0.6667, 0.1245], ["N", 0.3333, 1.0, 0.1245], ["N", 0.1667, 0.1667, 0.1245], ["N", 0.3333, 0.5, 0.1245], ["N", 0.5, 0.8333, 0.1245], ["N", 0.5, 0.3333, 0.1245], ["N", 0.6667, 0.6667, 0.1245], ["N", 0.8333, 1.0, 0.1245], ["N", 0.6667, 0.1667, 0.1245], ["N", 0.8333, 0.5, 0.1245], ["N", 0.0, 0.8333, 0.1245], ["N", 1.0, 0.3333, 0.1245], ["Ga", 0.1667, 0.6667, 0.1662], ["Ga", 0.3333, 1.0, 0.1662], ["Ga", 0.1667, 0.1667, 0.1662], ["Ga", 0.3333, 0.5, 0.1662], ["Ga", 0.5, 0.8333, 0.1662], ["Ga", 0.5, 0.3333, 0.1662], ["Ga", 0.6667, 0.6667, 0.1662], ["Ga", 0.8333, 1.0, 0.1662], ["Ga", 0.6667, 0.1667, 0.1662], ["Ga", 0.8333, 0.5, 0.1662], ["Ga", 0.0, 0.8333, 0.1662], ["Ga", 1.0, 0.3333, 0.1662], ["N", 0.0, 0.5, 0.1799], ["N", 0.1667, 0.8333, 0.1799], ["N", 0.0, 0.0, 0.1799], ["N", 0.1667, 0.3333, 0.1799], ["N", 0.3333, 0.6667, 0.1799], ["N", 0.3333, 0.1667, 0.1799], ["N", 0.5, 0.5, 0.1799], ["N", 0.6667, 0.8333, 0.1799], ["N", 0.5, 0.0, 0.1799], ["N", 0.6667, 0.3333, 0.1799], ["N", 0.8333, 0.6667, 0.1799], ["N", 0.8333, 0.1667, 0.1799], ["Ga", 0.0, 0.5, 0.2216], ["Ga", 0.1667, 0.8333, 0.2216], ["Ga", 0.0, 0.0, 0.2216], ["Ga", 0.1667, 0.3333, 0.2216], ["Ga", 0.3333, 0.6667, 0.2216], ["Ga", 0.3333, 0.1667, 0.2216], ["Ga", 0.5, 0.5, 0.2216], ["Ga", 0.6667, 0.8333, 0.2216], ["Ga", 0.5, 0.0, 0.2216], ["Ga", 0.6667, 0.3333, 0.2216], ["Ga", 0.8333, 0.6667, 0.2216], ["Ga", 0.8333, 0.1667, 0.2216], ["N", 0.1667, 0.6667, 0.2353], ["N", 0.3333, 1.0, 0.2353], ["N", 0.1667, 0.1667, 0.2353], ["N", 0.3333, 0.5, 0.2353], ["N", 0.5, 0.8333, 0.2353], ["N", 0.5, 0.3333, 0.2353], ["N", 0.6667, 0.6667, 0.2353], ["N", 0.8333, 1.0, 0.2353], ["N", 0.6667, 0.1667, 0.2353], ["N", 0.8333, 0.5, 0.2353], ["N", 0.0, 0.8333, 0.2353], ["N", 1.0, 0.3333, 0.2353], ["H", 0.3333, 1.0, 0.2571], ["H", 0.1667, 0.1667, 0.2571], ["H", 0.3333, 0.5, 0.2571], ["H", 0.5, 0.8333, 0.2571], ["H", 0.6667, 0.6667, 0.2571], ["H", 0.6667, 0.1667, 0.2571], ["H", 0.8333, 0.5, 0.2571], ["H", 0.0, 0.8333, 0.2571], ["H", 1.0, 0.3333, 0.2571], ["O", 0.835, 0.6745, 0.6393], ["O", 0.6284, 0.0328, 0.7429], ["O", 0.476, 0.8561, 0.7926], ["O", 0.2249, 0.4859, 0.6842], ["O", 0.3313, 0.8447, 0.9148], ["Er", 0.0841, 0.8205, 0.7189], ["O", 0.3253, 0.0112, 0.7972], ["O", 0.6904, 0.8784, 0.7035], ["O", 0.4994, 0.0111, 0.9616], ["O", 0.9962, 0.1734, 0.919], ["O", 0.0935, 0.9755, 0.7504], ["Er", 0.4426, 0.5158, 0.8826], ["O", 0.0015, 0.9887, 0.6349], ["O", 0.8579, 0.0729, 0.7992], ["Er", 0.4776, 0.8288, 0.723], ["O", 0.4767, 0.65, 0.7381], ["Mg", 0.508, 0.8403, 0.6506], ["Er", 0.3284, 0.1637, 0.8786], ["Er", 0.6667, 0.1789, 0.9316], ["O", 0.6222, 0.5042, 0.9008], ["Er", 0.0019, 0.3238, 0.6617], ["O", 0.1678, 0.0069, 0.6898], ["O", 0.6494, 0.1523, 0.811], ["O", 0.3213, 0.648, 0.9588], ["O", 0.4462, 0.3566, 0.8511], ["O", 0.1494, 0.1509, 0.8549], ["Mg", 0.8381, 0.5003, 0.943], ["O", 0.8554, 0.3314, 0.7628], ["Er", 0.8159, 0.1068, 0.7154], ["Mg", 0.263, 0.3245, 0.8311], ["O", 0.5058, 0.2412, 0.7542], ["O", 0.3184, 0.8893, 0.7388], ["Mg", 0.851, 0.0125, 0.9422], ["Er", 0.5005, 0.8325, 0.9397], ["O", 0.1406, 0.724, 0.8128], ["Mg", 0.4433, 0.9371, 0.8819], ["Mg", 0.2204, 0.66, 0.6663], ["O", 0.3277, 0.5352, 0.8369], ["O", 0.8699, 0.7552, 0.6976], ["Er", 0.6926, 0.6986, 0.726], ["O", 0.8188, 0.1798, 0.6392], ["O", 0.4967, 0.4973, 0.637], ["O", 0.6718, 0.8357, 0.6386], ["Mg", 0.4632, 0.9931, 0.8226], ["Mg", 0.9811, 0.3128, 0.942], ["O", 0.6803, 0.838, 0.9603], ["O", 0.5134, 0.1595, 0.6938], ["O", 0.163, 0.0288, 0.9107], ["Mg", 0.6604, 0.6623, 0.9358], ["Mg", 0.4998, 0.3494, 0.9352], ["Er", 0.687, 0.8647, 0.8794], ["Er", 0.5079, 0.717, 0.8206], ["Er", 0.8244, 0.2119, 0.8404], ["Er", 0.3355, 0.9994, 0.665], ["O", 0.622, 0.9908, 0.9057], ["Mg", 0.9875, 0.056, 0.8279], ["O", 0.8645, 0.3066, 0.6974], ["O", 0.0065, 0.9047, 0.8113], ["O", 0.5169, 0.8675, 0.8504], ["Er", 0.6828, 0.322, 0.783], ["O", 0.1875, 0.2379, 0.7946], ["O", 0.1293, 0.5542, 0.8844], ["Er", 0.3058, 0.4611, 0.7232], ["O", 0.3443, 0.9995, 0.8556], ["O", 0.7371, 0.5092, 0.8068], ["O", 0.9657, 0.6447, 0.9125], ["Er", 0.0226, 0.2852, 0.7779], ["O", 0.0053, 0.4984, 0.9608], ["O", 0.6584, 0.3424, 0.9591], ["O", 0.3907, 0.8286, 0.6832], ["Er", 0.1436, 0.5593, 0.8394], ["Er", 0.9842, 0.8316, 0.932], ["Er", 0.848, 0.8909, 0.6657], ["O", 0.9845, 0.1203, 0.6851], ["O", 0.8145, 0.1549, 0.9616], ["Er", 0.6567, 0.5072, 0.6607], ["O", 0.3311, 0.1912, 0.9612], ["Mg", 0.6601, 0.1907, 0.6583], ["O", 0.571, 0.4913, 0.7039], ["O", 0.0251, 0.5135, 0.6399], ["O", 0.1577, 0.3378, 0.962], ["Mg", 0.3282, 0.4871, 0.6494], ["O", 0.7874, 0.7697, 0.7672], ["O", 0.0069, 0.002, 0.9618], ["O", 0.1513, 0.8205, 0.9594], ["O", 0.63, 0.6742, 0.8513], ["O", 0.8125, 0.3971, 0.8557], ["O", 0.1772, 0.8136, 0.64], ["Mg", 0.9315, 0.9668, 0.7721], ["Mg", 0.2872, 0.8326, 0.7793], ["Mg", 0.1511, 0.1333, 0.6557], ["O", 0.1428, 0.4551, 0.7478], ["Mg", 0.4748, 0.2975, 0.7146], ["O", 0.3216, 0.15, 0.6386], ["Er", 0.9837, 0.4827, 0.7277], ["O", 0.9629, 0.1227, 0.7452], ["O", 0.6711, 0.3493, 0.639], ["Er", 0.1554, 0.6532, 0.9285], ["Mg", 0.4875, 0.0808, 0.7328], ["O", 0.8391, 0.8745, 0.9097], ["O", 0.5135, 0.0149, 0.6381], ["Mg", 0.181, 0.9174, 0.8266], ["O", 0.2874, 0.2591, 0.7281], ["Er", 0.3212, 0.0121, 0.94], ["Er", 0.2768, 0.1395, 0.7697], ["Mg", 0.6698, 0.0208, 0.783], ["Mg", 0.9274, 0.4825, 0.8885], ["O", 0.8598, 0.0495, 0.8592], ["Er", 0.6731, 0.4874, 0.853], ["O", 0.1675, 0.3111, 0.637], ["O", 0.3287, 0.3515, 0.9131], ["Mg", 0.0982, 0.1022, 0.7172], ["O", 0.5087, 0.509, 0.9601], ["O", 0.0231, 0.3529, 0.8233], ["O", 0.0698, 0.6469, 0.6932], ["O", 0.3495, 0.6632, 0.6362], ["O", 0.8203, 0.6626, 0.9591], ["O", 0.4784, 0.1705, 0.911], ["Er", 0.9135, 0.6988, 0.7898], ["Mg", 0.3322, 0.479, 0.946], ["Mg", 0.9954, 0.6699, 0.6557], ["Mg", 0.1608, 0.1834, 0.9394], ["Mg", 0.0092, 0.0759, 0.8876], ["O", 0.8512, 0.351, 0.9178], ["O", 0.9792, 0.6504, 0.7512], ["O", 0.5211, 0.6928, 0.9099]]}, "definitions": "The barrier for holes is the channel's valence edge less the insulator's, and that for electrons is the insulator's conduction edge less the channel's. By our own rule, the glass's valence edge passes over one filled level for every 20 anions, which in oxides usually puts it 0.2 to 0.7 eV under the highest, and with nitrogen can put it further. Its conduction edge passes over up to as many empty levels that are spread over fewer than ten atoms.", "run_times": ["r²SCAN and HSE06 on the channel's crystal in our DFT code (4 atoms): 11 s on 16 vCPUs (Intel Xeon).", "melt, quench and vibrations of the glass with PET-MAD, 6 runs (108 atoms): 2,392 to 3,002 s each on 4 vCPUs (AMD EPYC).", "r²SCAN relaxation of the glass in our DFT code, 6 runs (108 atoms): 88 to 420 s each on 16 vCPUs (AMD EPYC, Intel Xeon).", "levels of the glass in our DFT code, once with HSE06 and twice with dielectric-dependent PBE0, 6 runs (108 atoms): 273 to 500 s each on 16 vCPUs (AMD EPYC, Intel Xeon).", "melt and quench of the insulator on the channel with PET-MAD, 10 runs (294 atoms): 1,045 to 2,207 s each on 16 vCPUs (AMD EPYC).", "r²SCAN relaxation of the stack in our DFT code, 10 runs (384 atoms): 454 to 1,208 s each on 16 vCPUs (AMD EPYC, Intel Xeon)."]}